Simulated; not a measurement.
{"formula": "Li4Fe3TeO12", "space_group": "P2", "property": "effective masses", "method": {"name": "r²SCAN+U without spin–orbit coupling or phonons, as the bare bands' conductivity masses, averaged over each edge's carriers at 300 K", "program": "The DFT code and BoltzTraP2 26.3.1"}, "notes": ["A carrier's mass is the harmonic mean over directions.", "The distance to the next band is the least at one k-point, among the states within 0.1 eV of the edge.", "The moments are held in their order, which a real crystal may have lost at 300 K. Another order, even of nearly the same energy, can halve or double a heavy mass.", "Values are capped at 50 mₑ. A heavier mass is only rough, and the interpolation's noise can make it far too light.", "These masses can depend strongly on the U, and with the same U two codes differed by a quarter in one of our tests. Real carriers in such a crystal may hop as small polarons, which are left out.", "The remaining notes are on the crystal's structure and ground state.", "In our tests on oxides, the gap in r²SCAN with a U missed measured ones by 0.5 eV on average, and was about as often too wide as too narrow.", "r²SCAN+U can choose the wrong magnetic order, or give one to a crystal that really has none."], "caution": "Some of these results are doubtful; see the notes after them.", "values": {"electron_mass_mₑ": 9.6, "electron_masses_by_direction_mₑ": {"at 19° from the normal to the ab plane": 3.8, "at 19° from a": 24, "along b": "over 50"}, "electron_density_of_states_mass_mₑ": 12, "effective_density_of_conduction_states_at_300_K_per_cm3": 9.9e+20, "distance_to_the_next_conduction_band_of_its_spin_eV": 0.03, "hole_mass_mₑ": 11, "hole_masses_by_direction_mₑ": {"along [10−1]": 4.2, "along [101]": 34, "along b": "over 50"}, "hole_density_of_states_mass_mₑ": 9.7, "effective_density_of_valence_states_at_300_K_per_cm3": 7.5e+20, "distance_to_the_next_valence_band_of_its_spin_eV": 0.19}, "structure": {"cell": {"a": 4.814, "b": 8.173, "c": 4.894, "beta": 92.53}, "sites": [["Li", "1a", 0, 0, 0], ["Li", "1b", 0, 0.4132, 0.5], ["Li", "1c", 0.5, 0.8712, 0], ["Li", "1d", 0.5, 0.5217, 0.5], ["Fe", "1a", 0, 0.6089, 0], ["Fe", "1b", 0, 0.7912, 0.5], ["Fe", "1c", 0.5, 0.3126, 0], ["Te", "1d", 0.5, 0.1064, 0.5], ["O", "2e", 0.1915, 0.7826, 0.1899], ["O", "2e", 0.1999, 0.6298, 0.6867], ["O", "2e", 0.243, 0.4668, 0.1533], ["O", "2e", 0.2545, 0.9504, 0.6601], ["O", "2e", 0.2861, 0.1264, 0.1731], ["O", "2e", 0.3003, 0.2893, 0.6746]], "relaxed_in": "r²SCAN+U (U = 2.5 eV on Fe)", "starting_structure": "a calculated one from the Alexandria database"}, "ground_state": {"method": "r²SCAN+U", "program": "dft", "energy_above_hull_meV_per_atom": 132, "magnetic_order": "antiferromagnetic", "kind_of_order_is_decided_in_this_method": false}, "notes_on_the_results": {"notes": ["Electrons: 3.81 mₑ at 19° from the normal to the ab plane, 24.4 at 19° from a and 100 along b, with a harmonic mean of 9.59. Their density-of-states mass, with all bands and valleys, is 11.6 mₑ. At the edge's own wavevector, the next band of its spin lies 0.22 eV higher. Among the states within 0.1 eV of the edge, that vertical distance falls to about 0.03 eV.", "Holes: 4.17 mₑ along [10−1], 33.6 along [101] and 110 along b, with a harmonic mean of 10.8. Their density-of-states mass, with all bands and valleys, is 9.67 mₑ. At the edge's own wavevector, the next band of its spin lies 0.40 eV lower. Among the states within 0.1 eV of the edge, that vertical distance falls to about 0.19 eV.", "The gap of these bands, 0.68 eV, is well under HSE06's, 1.62, but HSE06 can overstate the gaps of such compounds, so either may be the nearer.", "The magnetic cell is twice as large as the crystal's primitive cell. That folds the bands, so the next band can be the same one, brought from another wavevector.", "The remaining notes are on the crystal's structure and ground state.", "The magnetic order is undecided, since the lowest states are too close to rank with confidence.", "The gap depends on the order: in r²SCAN+U and on the same k-points, another state, with a net moment of 4.0 μB per formula unit, has a gap that is 0.12 eV narrower."], "on_the_method": {"known_error": "We have no test on magnets or on bands as narrow as its electrons' and holes', whose masses depend strongly on the functional and the U, and whose real carriers often hop as small polarons."}}, "run_times": {"this_property": ["r²SCAN+U single point with band energies, 6 runs (40 atoms, 112 k-points, spin-polarised): from 83 s (bands at 1 k-point) to 12 min (bands at 320 k-points) on 16 vCPUs (Intel Xeon), summing to 36 min.", "BoltzTraP2, band interpolation and Boltzmann transport (40 atoms, 12 bands, 417 irreducible k-points): 5 s on 4 vCPUs (AMD EPYC).", "Together these used 9.7 vCPU-hours."]}}